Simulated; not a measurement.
{"formula": "Rb2LiLa(BO3)2", "space_group": "P2_1/c", "property": "surface energy and band edges", "of": {"face": "(0 0 1)", "termination": "BO, with Rb at 0.37 Å beneath it as cut"}, "method": {"name": "r²SCAN on a slab, with HSE06 for the band edges that are marked so", "program": "dft", "known_error": "In our tests on ten faces, ionisation energies were on average 0.4 eV off in HSE06 and 0.8 in r²SCAN, and up to 1.1 and 1.7 too low (MgO), and seven faces' affinities 0.3 and 0.4 eV off on average, and up to 0.9 and 1.2; the surface energy is untested."}, "notes": ["The band edges are the crystal's own, and leave out the face's states in the gap.", "The cut parts a slightly buckled plane of atoms, and a face that ends in the whole plane can have very different values.", "The cut breaks 14.1 Rb–O (3.03 to 3.19 Å), 2.8 B–O (1.37 Å) and 2.8 La–O (2.59 Å) bonds per nm², for the two new faces together.", "The slab is bare and stoichiometric. A learned potential (PET-OMat) chose its cut and starting positions, from which r²SCAN relaxed it, with its middle held. A reconstruction may have been missed.", "The remaining notes are on the crystal's structure and ground state.", "The gap in r²SCAN is typically 20 to 30% too narrow, by our tests."], "caution": "Some of these results are doubtful; see the notes after them.", "structure": {"cell": {"a": 7.233, "b": 9.775, "c": 10.201, "beta": 90.81}, "sites": [["Rb", "4e", 0.18, 0.0774, 0.0808], ["Rb", "4e", 0.2548, 0.0895, 0.4569], ["Li", "4e", 0.0583, 0.1544, 0.756], ["La", "4e", 0.3562, 0.7336, 0.2601], ["B", "4e", 0.1765, 0.7279, 0.0048], ["B", "4e", 0.3458, 0.0659, 0.7695], ["O", "4e", 0.087, 0.6817, 0.8939], ["O", "4e", 0.0873, 0.7172, 0.61], ["O", "4e", 0.1956, 0.5152, 0.2981], ["O", "4e", 0.3177, 0.2044, 0.7473], ["O", "4e", 0.3693, 0.7196, 0.0097], ["O", "4e", 0.4805, 0.5093, 0.7423]], "relaxed_in": "r²SCAN", "starting_structure": "a measured one from the Crystallography Open Database", "slab": {"atoms": 144, "thickness_A": 30.6, "surface_cell": {"a": 7.23, "b": 9.77, "gamma": 90.0}}}, "values": {"surface_energy_J_per_m2": 0.84, "ionisation_energy_eV": 4.71, "electron_affinity_eV": -0.05, "ionisation_energy_hse06_eV": 5.51, "electron_affinity_hse06_eV": -0.31, "filled_surface_states_above_valence_top_eV": 0.69, "tensile_surface_stress_averaged_over_directions_N_per_m": 0.3, "outer_atoms_move_out_from_slab_middle_A": {"O": 0.16, "B": -0.15}}, "ground_state": {"method": "r²SCAN", "program": "dft", "energy_above_hull_meV_per_atom": 0, "magnetic_order": "none"}, "notes_on_the_results": {"notes": ["The slab's lowest empty level lies 0.7 eV below the crystal's conduction band. It isn't counted as a state of the face, since it is bound by under 0.7 eV, if at all, and so probably spreads into the vacuum.", "Another cut of this face, which the learned potential puts about as low or lower, wasn't calculated to the end or failed a check."]}, "run_times": {"this_property": ["The learned potential PET-OMat, first guess at the structure, which DFT may not use (48 atoms): 18 s on 4 vCPUs (Intel Xeon).", "The learned potential PET-OMat, screening and relaxations of candidate slabs, 4 runs: from 4.0 min (at most 128 atoms, 1 face) to 20 min (at most 200 atoms, 7 faces) on 16 vCPUs (AMD EPYC), summing to 41 min.", "r²SCAN relaxation in a fixed cell, 6 runs (cell with vacuum): from 48 s (96 atoms, 6 k-points, 10 steps) to 2.7 min (240 atoms, 2 k-points, 7 steps) on 16 vCPUs, summing to 9.2 min.", "r²SCAN single point, 18 runs: from 7 s (48 atoms, 18 k-points) to 20 min (144 atoms, 48 k-points, cell with vacuum) on 16 vCPUs, summing to 52 min.", "r²SCAN single point with band energies, 4 runs: from 22 s (48 atoms, 12 k-points, bands at 1 k-point) to 4.4 min (240 atoms, 6 k-points, bands at 12 k-points, cell with vacuum) on 16 vCPUs, summing to 8.2 min.", "HSE06 single point (48 atoms, 12 k-points): 37 s on 32 vCPUs (Intel Xeon).", "HSE06 single point, 3 runs (cell with vacuum): from 1.8 min (96 atoms, 4 k-points) to 3.0 min (144 atoms, 2 k-points) on 16 vCPUs (AMD EPYC), summing to 7.0 min.", "Together these used 32 vCPU-hours.", "These runs were for 5 cuts of its faces together."]}}